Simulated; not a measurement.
{"material": "amorphous Ho₀.₈Sn₀.₂O₁.₆ on 4H-SiC", "family": "amorphous insulators on GaN and silicon carbide", "design": {"channel": "4H-SiC", "host": "Ho", "guest": "Sn", "share": 0.2, "nitrogen": 0}, "what": "one periodic stack of partly crystallised Ho₀.₈Sn₀.₂O₁.₆ and 4H-SiC(0001), with two interfaces", "formula": "Ho28Sn7C120H24O68Si120", "method": "Quenched from the melt with the learned potential PET-MAD, and partly relaxed in r²SCAN (our DFT code) with the channel's inner planes held. The barriers use this stack's line-up, HSE06 edges for the channel, and dielectric-dependent PBE0 edges for the vibrating glass. The channel is two mirrored halves, whose backs are capped with hydrogen and face each other across a gap.", "check_against_measurements": {"summary": "Barriers for holes were compared with 18 photoemission values from three groups, mostly of simple oxides on GaN. A change of insulator within one group's values was 0.63 eV off, against 1.03 eV for predicting no change, but among the metal oxides alone it was hardly better than predicting no change. Barriers for electrons failed the same check (1.6 eV off, no better than no change), and oxynitrides, the interface's own dipole and the other properties are unchecked.", "properties": {"barrier for holes": {"bar": "missed, with an error in a change of 0.63 eV, where 0.5 was allowed and predicting no change gives 1.03", "least_change_taken_as_resolved": "0.65 eV"}}, "failed": {"barrier for electrons": "an error in a change of 1.63 eV, against a bar of 0.50 and 1.60 for predicting no change"}}, "known_limit": "Against 12 measured cases on GaN and SiC, ten of this method's conduction edges were within about 0.8 eV, as often high as low. MgO's was about 3 eV too low, and that of an oxide of Al and Ti 1.5 eV too high. So a change in the barrier for electrons between insulators was no better than predicting none. Where our DFT code holds a lanthanide's 4f shell in the core, it uses pslibrary's PAW files with an added f projector. That projector was set by agreement with VASP, so a repeat in VASP isn't wholly independent.", "caveats": ["The learned potential treated Ho as Y. DFT has Ho with its 4f shell in the core, so the edges leave out any 4f levels.", "By our own rule, a cell is partly crystallised if its cations' strongest Bragg peak is over half a perfect crystal's. Glassy ones have 0.15 to 0.4 of it, and some lie between.", "The hybrid's gaps of these glasses can miss those of real films by about 2 eV either way. Silica's is 9.9 eV against a measured 8.9 (Afanas'ev and Stesmans, 2000), and MgO's barriers on GaN are 2.3 eV for holes and 0.1 for electrons, against a measured 1.2 and 2.8 (Supardan and colleagues, 2019)."], "quench_ps": 13.8, "partly_crystallised": true, "strongest_bragg_peak_of_the_cations": 0.518, "barriers_ev": {"electrons": null, "holes": null}, "r2scan_gap_at_one_k_point_ev": 0.035, "largest_force_left_ev_angstrom": 0.091, "structure_from_learned_potential": {"lattice_angstrom": [[9.228, 5.328, 0.0], [-9.228, 5.328, 0.0], [0.0, 0.0, 44.825]], "sites_fractional": [["Si", 1.0, 0.5002, 0.6123], ["Si", 0.1674, 0.8364, 0.6117], ["Si", 0.9999, 0.0041, 0.6134], ["Si", 0.1692, 0.3363, 0.6139], ["Si", 0.3365, 0.6781, 0.612], ["Si", 0.3364, 0.1652, 0.6126], ["Si", 0.494, 0.5015, 0.6125], ["Si", 0.6679, 0.8312, 0.6135], ["Si", 0.5083, 0.0092, 0.6123], ["Si", 0.6664, 0.3475, 0.6107], ["Si", 0.838, 0.672, 0.6115], ["Si", 0.8327, 0.1693, 0.6126], ["C", 0.1658, 0.6688, 0.5974], ["C", 0.3367, 0.0004, 0.5974], ["C", 0.1688, 0.1692, 0.5986], ["C", 0.3311, 0.5053, 0.5979], ["C", 0.506, 0.8402, 0.5979], ["C", 0.4958, 0.336, 0.5971], ["C", 0.6664, 0.6656, 0.5979], ["C", 0.8324, 0.0014, 0.5982], ["C", 0.6702, 0.177, 0.5976], ["C", 0.8375, 0.506, 0.5966], ["C", 0.0022, 0.8393, 0.5975], ["C", 0.0016, 0.3339, 0.5984], ["Si", 0.1663, 0.6668, 0.5556], ["Si", 0.3339, 0.9999, 0.5556], ["Si", 0.167, 0.1672, 0.5563], ["Si", 0.3326, 0.5006, 0.5559], ["Si", 0.5014, 0.8346, 0.5559], ["Si", 0.4988, 0.3337, 0.5555], ["Si", 0.6663, 0.6663, 0.5559], ["Si", 0.833, 0.0, 0.5561], ["Si", 0.6673, 0.1684, 0.5557], ["Si", 0.8342, 0.5011, 0.5552], ["Si", 0.0004, 0.8347, 0.5556], ["Si", 0.0005, 0.3332, 0.5561], ["C", 0.1667, 0.5, 0.5413], ["C", 0.3333, 0.8333, 0.5413], ["C", 0.1667, 1.0, 0.5413], ["C", 0.3333, 0.3333, 0.5413], ["C", 0.5, 0.6667, 0.5413], ["C", 0.5, 0.1667, 0.5413], ["C", 0.6667, 0.5, 0.5413], ["C", 0.8333, 0.8333, 0.5413], ["C", 0.6667, 1.0, 0.5413], ["C", 0.8333, 0.3333, 0.5413], ["C", 0.0, 0.6667, 0.5413], ["C", 0.0, 0.1667, 0.5413], ["Si", 0.1667, 0.5, 0.499], ["Si", 0.3333, 0.8333, 0.499], ["Si", 0.1667, 1.0, 0.499], ["Si", 0.3333, 0.3333, 0.499], ["Si", 0.5, 0.6667, 0.499], ["Si", 0.5, 0.1667, 0.499], ["Si", 0.6667, 0.5, 0.499], ["Si", 0.8333, 0.8333, 0.499], ["Si", 0.6667, 1.0, 0.499], ["Si", 0.8333, 0.3333, 0.499], ["Si", 0.0, 0.6667, 0.499], ["Si", 0.0, 0.1667, 0.499], ["C", 0.1667, 0.6667, 0.485], ["C", 0.3333, 0.0, 0.485], ["C", 0.1667, 0.1667, 0.485], ["C", 0.3333, 0.5, 0.485], ["C", 0.5, 0.8333, 0.485], ["C", 0.5, 0.3333, 0.485], ["C", 0.6667, 0.6667, 0.485], ["C", 0.8333, 0.0, 0.485], ["C", 0.6667, 0.1667, 0.485], ["C", 0.8333, 0.5, 0.485], ["C", 0.0, 0.8333, 0.485], ["C", 0.0, 0.3333, 0.485], ["Si", 0.1667, 0.6667, 0.4428], ["Si", 0.3333, 0.0, 0.4428], ["Si", 0.1667, 0.1667, 0.4428], ["Si", 0.3333, 0.5, 0.4428], ["Si", 0.5, 0.8333, 0.4428], ["Si", 0.5, 0.3333, 0.4428], ["Si", 0.6667, 0.6667, 0.4428], ["Si", 0.8333, 0.0, 0.4428], ["Si", 0.6667, 0.1667, 0.4428], ["Si", 0.8333, 0.5, 0.4428], ["Si", 0.0, 0.8333, 0.4428], ["Si", 0.0, 0.3333, 0.4428], ["C", 1.0, 0.5, 0.4289], ["C", 0.1667, 0.8333, 0.4289], ["C", 0.0, 0.0, 0.4289], ["C", 0.1667, 0.3333, 0.4289], ["C", 0.3333, 0.6667, 0.4289], ["C", 0.3333, 0.1667, 0.4289], ["C", 0.5, 0.5, 0.4289], ["C", 0.6667, 0.8333, 0.4289], ["C", 0.5, 1.0, 0.4289], ["C", 0.6667, 0.3333, 0.4289], ["C", 0.8333, 0.6667, 0.4289], ["C", 0.8333, 0.1667, 0.4289], ["Si", 1.0, 0.5, 0.3867], ["Si", 0.1667, 0.8333, 0.3867], ["Si", 0.0, 0.0, 0.3867], ["Si", 0.1667, 0.3333, 0.3867], ["Si", 0.3333, 0.6667, 0.3867], ["Si", 0.3333, 0.1667, 0.3867], ["Si", 0.5, 0.5, 0.3867], ["Si", 0.6667, 0.8333, 0.3867], ["Si", 0.5, 1.0, 0.3867], ["Si", 0.6667, 0.3333, 0.3867], ["Si", 0.8333, 0.6667, 0.3867], ["Si", 0.8333, 0.1667, 0.3867], ["C", 0.1667, 0.6667, 0.3726], ["C", 0.3333, 0.0, 0.3726], ["C", 0.1667, 0.1667, 0.3726], ["C", 0.3333, 0.5, 0.3726], ["C", 0.5, 0.8333, 0.3726], ["C", 0.5, 0.3333, 0.3726], ["C", 0.6667, 0.6667, 0.3726], ["C", 0.8333, 0.0, 0.3726], ["C", 0.6667, 0.1667, 0.3726], ["C", 0.8333, 0.5, 0.3726], ["C", 0.0, 0.8333, 0.3726], ["C", 0.0, 0.3333, 0.3726], ["H", 0.1667, 0.6667, 0.3487], ["H", 0.3333, 0.0, 0.3487], ["H", 0.1667, 0.1667, 0.3487], ["H", 0.3333, 0.5, 0.3487], ["H", 0.5, 0.8333, 0.3487], ["H", 0.5, 0.3333, 0.3487], ["H", 0.6667, 0.6667, 0.3487], ["H", 0.8333, 0.0, 0.3487], ["H", 0.6667, 0.1667, 0.3487], ["H", 0.8333, 0.5, 0.3487], ["H", 0.0, 0.8333, 0.3487], ["H", 0.0, 0.3333, 0.3487], ["Si", 0.9995, 0.5003, 0.0006], ["Si", 0.1697, 0.8322, 0.0004], ["Si", 0.995, 0.0011, 0.9997], ["Si", 0.1662, 0.3312, 0.9996], ["Si", 0.3334, 0.6636, 0.9995], ["Si", 0.3276, 0.1641, 0.9986], ["Si", 0.506, 0.5037, 0.9989], ["Si", 0.6654, 0.8333, 0.9993], ["Si", 0.502, 0.0065, 0.999], ["Si", 0.6714, 0.3367, 0.9983], ["Si", 0.8389, 0.6727, 0.9996], ["Si", 0.8335, 0.1659, 0.0003], ["C", 0.1677, 0.6651, 0.0143], ["C", 0.3343, 0.0017, 0.014], ["C", 0.1643, 0.1653, 0.0142], ["C", 0.3358, 0.4991, 0.0137], ["C", 0.4982, 0.8352, 0.0132], ["C", 0.5005, 0.3322, 0.0122], ["C", 0.6695, 0.6688, 0.014], ["C", 0.8305, 0.9999, 0.0146], ["C", 0.6687, 0.17, 0.0137], ["C", 0.8332, 0.5023, 0.0141], ["C", 0.004, 0.8373, 0.0141], ["C", 0.0, 0.3329, 0.0141], ["Si", 0.167, 0.6664, 0.0561], ["Si", 0.3336, 0.0005, 0.0558], ["Si", 0.1663, 0.1663, 0.0559], ["Si", 0.334, 0.4999, 0.0557], ["Si", 0.4995, 0.8338, 0.0555], ["Si", 0.5002, 0.333, 0.0551], ["Si", 0.6671, 0.6669, 0.0558], ["Si", 0.8328, 0.9999, 0.0561], ["Si", 0.6669, 0.1674, 0.0558], ["Si", 0.8327, 0.5002, 0.0559], ["Si", 0.0007, 0.8342, 0.0559], ["Si", 0.0, 0.3331, 0.056], ["C", 0.1667, 0.5, 0.0701], ["C", 0.3333, 0.8333, 0.0701], ["C", 0.1667, 1.0, 0.0701], ["C", 0.3333, 0.3333, 0.0701], ["C", 0.5, 0.6667, 0.0701], ["C", 0.5, 0.1667, 0.0701], ["C", 0.6667, 0.5, 0.0701], ["C", 0.8333, 0.8333, 0.0701], ["C", 0.6667, 1.0, 0.0701], ["C", 0.8333, 0.3333, 0.0701], ["C", 0.0, 0.6667, 0.0701], ["C", 0.0, 0.1667, 0.0701], ["Si", 0.1667, 0.5, 0.1123], ["Si", 0.3333, 0.8333, 0.1123], ["Si", 0.1667, 1.0, 0.1123], ["Si", 0.3333, 0.3333, 0.1123], ["Si", 0.5, 0.6667, 0.1123], ["Si", 0.5, 0.1667, 0.1123], ["Si", 0.6667, 0.5, 0.1123], ["Si", 0.8333, 0.8333, 0.1123], ["Si", 0.6667, 1.0, 0.1123], ["Si", 0.8333, 0.3333, 0.1123], ["Si", 0.0, 0.6667, 0.1123], ["Si", 0.0, 0.1667, 0.1123], ["C", 0.1667, 0.6667, 0.1264], ["C", 0.3333, 0.0, 0.1264], ["C", 0.1667, 0.1667, 0.1264], ["C", 0.3333, 0.5, 0.1264], ["C", 0.5, 0.8333, 0.1264], ["C", 0.5, 0.3333, 0.1264], ["C", 0.6667, 0.6667, 0.1264], ["C", 0.8333, 0.0, 0.1264], ["C", 0.6667, 0.1667, 0.1264], ["C", 0.8333, 0.5, 0.1264], ["C", 0.0, 0.8333, 0.1264], ["C", 0.0, 0.3333, 0.1264], ["Si", 0.1667, 0.6667, 0.1685], ["Si", 0.3333, 0.0, 0.1685], ["Si", 0.1667, 0.1667, 0.1685], ["Si", 0.3333, 0.5, 0.1685], ["Si", 0.5, 0.8333, 0.1685], ["Si", 0.5, 0.3333, 0.1685], ["Si", 0.6667, 0.6667, 0.1685], ["Si", 0.8333, 0.0, 0.1685], ["Si", 0.6667, 0.1667, 0.1685], ["Si", 0.8333, 0.5, 0.1685], ["Si", 0.0, 0.8333, 0.1685], ["Si", 0.0, 0.3333, 0.1685], ["C", 1.0, 0.5, 0.1824], ["C", 0.1667, 0.8333, 0.1824], ["C", 0.0, 0.0, 0.1824], ["C", 0.1667, 0.3333, 0.1824], ["C", 0.3333, 0.6667, 0.1824], ["C", 0.3333, 0.1667, 0.1824], ["C", 0.5, 0.5, 0.1824], ["C", 0.6667, 0.8333, 0.1824], ["C", 0.5, 1.0, 0.1824], ["C", 0.6667, 0.3333, 0.1824], ["C", 0.8333, 0.6667, 0.1824], ["C", 0.8333, 0.1667, 0.1824], ["Si", 1.0, 0.5, 0.2247], ["Si", 0.1667, 0.8333, 0.2247], ["Si", 0.0, 0.0, 0.2247], ["Si", 0.1667, 0.3333, 0.2247], ["Si", 0.3333, 0.6667, 0.2247], ["Si", 0.3333, 0.1667, 0.2247], ["Si", 0.5, 0.5, 0.2247], ["Si", 0.6667, 0.8333, 0.2247], ["Si", 0.5, 1.0, 0.2247], ["Si", 0.6667, 0.3333, 0.2247], ["Si", 0.8333, 0.6667, 0.2247], ["Si", 0.8333, 0.1667, 0.2247], ["C", 0.1667, 0.6667, 0.2388], ["C", 0.3333, 0.0, 0.2388], ["C", 0.1667, 0.1667, 0.2388], ["C", 0.3333, 0.5, 0.2388], ["C", 0.5, 0.8333, 0.2388], ["C", 0.5, 0.3333, 0.2388], ["C", 0.6667, 0.6667, 0.2388], ["C", 0.8333, 0.0, 0.2388], ["C", 0.6667, 0.1667, 0.2388], ["C", 0.8333, 0.5, 0.2388], ["C", 0.0, 0.8333, 0.2388], ["C", 0.0, 0.3333, 0.2388], ["H", 0.1667, 0.6667, 0.2626], ["H", 0.3333, 0.0, 0.2626], ["H", 0.1667, 0.1667, 0.2626], ["H", 0.3333, 0.5, 0.2626], ["H", 0.5, 0.8333, 0.2626], ["H", 0.5, 0.3333, 0.2626], ["H", 0.6667, 0.6667, 0.2626], ["H", 0.8333, 0.0, 0.2626], ["H", 0.6667, 0.1667, 0.2626], ["H", 0.8333, 0.5, 0.2626], ["H", 0.0, 0.8333, 0.2626], ["H", 0.0, 0.3333, 0.2626], ["O", 0.4852, 0.5851, 0.8414], ["O", 0.9794, 0.0015, 0.9636], ["Ho", 0.7695, 0.9634, 0.9262], ["O", 0.1026, 0.8826, 0.8418], ["Ho", 0.7367, 0.3093, 0.8596], ["O", 0.8724, 0.6266, 0.8053], ["O", 0.7904, 0.5012, 0.7041], ["O", 0.3864, 0.2678, 0.7788], ["O", 0.6749, 0.8177, 0.6496], ["O", 0.6832, 0.3388, 0.9608], ["O", 0.7829, 0.2013, 0.8203], ["O", 0.5439, 0.1778, 0.883], ["O", 0.181, 0.6753, 0.8018], ["O", 0.637, 0.5798, 0.7666], ["O", 0.3218, 0.2687, 0.7188], ["Ho", 0.811, 0.9951, 0.6807], ["Ho", 0.3521, 0.1069, 0.7442], ["O", 0.1677, 0.3276, 0.9637], ["O", 0.503, 0.4066, 0.9094], ["Ho", 0.0033, 0.6526, 0.6779], ["O", 0.0037, 0.0997, 0.7104], ["Ho", 0.3652, 0.8374, 0.9343], ["Ho", 0.1924, 0.1597, 0.6795], ["O", 0.5037, 0.0247, 0.9625], ["O", 0.5142, 0.126, 0.7089], ["Sn", 0.9384, 0.8605, 0.8706], ["O", 0.304, 0.9957, 0.912], ["O", 0.3428, 0.7026, 0.6476], ["O", 0.3523, 0.9003, 0.7576], ["Ho", 0.193, 0.1796, 0.8052], ["Sn", 0.6383, 0.0883, 0.7397], ["Sn", 0.0724, 0.784, 0.7987], ["Ho", 0.3476, 0.9198, 0.6802], ["Ho", 0.3259, 0.4726, 0.9349], ["Ho", 0.0013, 0.9243, 0.7366], ["O", 0.1638, 0.8335, 0.648], ["O", 0.2562, 0.7224, 0.8905], ["O", 0.3996, 0.6618, 0.7641], ["O", 0.9922, 0.4985, 0.9647], ["O", 0.3162, 0.2064, 0.8488], ["O", 0.4941, 0.5872, 0.7095], ["O", 0.1906, 0.4524, 0.7233], ["Sn", 0.4522, 0.4041, 0.865], ["O", 0.6548, 0.8608, 0.7929], ["O", 0.0824, 0.4404, 0.9148], ["Ho", 0.1941, 0.6467, 0.7458], ["O", 0.8538, 0.6863, 0.9637], ["O", 0.0138, 0.7203, 0.7517], ["O", 0.2122, 0.6989, 0.6992], ["Ho", 0.6778, 0.6443, 0.8136], ["O", 0.172, 0.3571, 0.7834], ["Ho", 0.7245, 0.5823, 0.9264], ["Ho", 0.0547, 0.2599, 0.8803], ["O", 0.8163, 0.2134, 0.7125], ["O", 0.3408, 0.1497, 0.6484], ["O", 0.831, 0.1627, 0.9633], ["Sn", 0.8831, 0.3352, 0.9367], ["O", 0.8026, 0.7944, 0.7116], ["O", 0.5259, 0.0293, 0.6485], ["O", 0.6153, 0.9244, 0.713], ["O", 0.3113, 0.1516, 0.9622], ["O", 0.9434, 0.0686, 0.7734], ["Ho", 0.8096, 0.5211, 0.7533], ["O", 0.1867, 0.9702, 0.7078], ["O", 0.8224, 0.1656, 0.649], ["O", 0.1469, 0.9796, 0.7801], ["O", 0.5172, 0.5108, 0.9625], ["O", 0.0197, 0.1924, 0.8338], ["O", 0.9923, 0.4522, 0.8564], ["Ho", 0.6168, 0.7597, 0.7413], ["O", 0.9932, 0.4942, 0.6485], ["O", 0.4789, 0.5049, 0.6486], ["O", 0.1805, 0.8286, 0.9642], ["Ho", 0.3387, 0.0104, 0.8639], ["O", 0.8288, 0.451, 0.9064], ["Ho", 0.1038, 0.942, 0.9359], ["Ho", 0.4896, 0.2015, 0.9299], ["O", 0.2899, 0.4313, 0.8846], ["O", 0.0188, 0.0385, 0.8969], ["Ho", 0.4451, 0.7354, 0.8684], ["Ho", 0.0347, 0.4178, 0.8083], ["Sn", 0.8281, 0.0416, 0.8107], ["O", 0.9985, 0.7454, 0.8996], ["O", 0.837, 0.1863, 0.9027], ["Ho", 0.3732, 0.437, 0.7513], ["O", 0.5453, 0.8542, 0.9075], ["O", 0.9584, 0.4337, 0.7644], ["O", 0.851, 0.6788, 0.6477], ["O", 0.6481, 0.4544, 0.8477], ["Ho", 0.0048, 0.2656, 0.7405], ["Ho", 0.306, 0.539, 0.6797], ["Ho", 0.6641, 0.5961, 0.6787], ["O", 0.6645, 0.3796, 0.6461], ["Ho", 0.4326, 0.8368, 0.7942], ["O", 0.8223, 0.8725, 0.8365], ["Ho", 0.6988, 0.2497, 0.6762], ["Sn", 0.0459, 0.5846, 0.8915], ["O", 0.9962, 0.0122, 0.6496], ["O", 0.763, 0.7718, 0.899], ["O", 0.6629, 0.835, 0.9637], ["O", 0.1789, 0.3388, 0.6506], ["O", 0.332, 0.6542, 0.9628], ["O", 0.4387, 0.8988, 0.8412]]}, "structure_after_r2scan": {"lattice_angstrom": [[9.228, 5.328, 0.0], [-9.228, 5.328, 0.0], [0.0, 0.0, 44.825]], "sites_fractional": [["Si", 0.0006, 0.5, 0.6128], ["Si", 0.1685, 0.8351, 0.6126], ["Si", 0.9984, 0.0021, 0.6133], ["Si", 0.1686, 0.3334, 0.6143], ["Si", 0.3369, 0.6754, 0.6128], ["Si", 0.3365, 0.1665, 0.6124], ["Si", 0.4953, 0.501, 0.6125], ["Si", 0.6676, 0.8307, 0.6133], ["Si", 0.5062, 0.0074, 0.6128], ["Si", 0.6662, 0.3446, 0.6114], ["Si", 0.8374, 0.6701, 0.6123], ["Si", 0.8315, 0.1672, 0.6132], ["C", 0.1657, 0.6667, 0.5978], ["C", 0.3346, 0.9985, 0.5976], ["C", 0.1663, 0.1664, 0.5984], ["C", 0.3297, 0.5023, 0.5982], ["C", 0.5032, 0.8374, 0.598], ["C", 0.4961, 0.3347, 0.597], ["C", 0.666, 0.6639, 0.5979], ["C", 0.8308, 0.9996, 0.5981], ["C", 0.668, 0.1736, 0.5979], ["C", 0.8357, 0.5033, 0.597], ["C", 0.0014, 0.8362, 0.5981], ["C", 0.9998, 0.3315, 0.5989], ["Si", 0.167, 0.6671, 0.5558], ["Si", 0.334, 0.0, 0.5557], ["Si", 0.1671, 0.1672, 0.5561], ["Si", 0.3328, 0.5007, 0.556], ["Si", 0.5013, 0.8347, 0.5559], ["Si", 0.4996, 0.3341, 0.5554], ["Si", 0.667, 0.6665, 0.5559], ["Si", 0.8333, 0.0003, 0.556], ["Si", 0.6675, 0.1684, 0.5558], ["Si", 0.8345, 0.5012, 0.5555], ["Si", 0.0008, 0.8345, 0.5559], ["Si", 0.0006, 0.3333, 0.5563], ["C", 0.1667, 0.5, 0.5413], ["C", 0.3333, 0.8333, 0.5413], ["C", 0.1667, 1.0, 0.5413], ["C", 0.3333, 0.3333, 0.5413], ["C", 0.5, 0.6667, 0.5413], ["C", 0.5, 0.1667, 0.5413], ["C", 0.6667, 0.5, 0.5413], ["C", 0.8333, 0.8333, 0.5413], ["C", 0.6667, 1.0, 0.5413], ["C", 0.8333, 0.3333, 0.5413], ["C", 0.0, 0.6667, 0.5413], ["C", 0.0, 0.1667, 0.5413], ["Si", 0.1667, 0.5, 0.499], ["Si", 0.3333, 0.8333, 0.499], ["Si", 0.1667, 1.0, 0.499], ["Si", 0.3333, 0.3333, 0.499], ["Si", 0.5, 0.6667, 0.499], ["Si", 0.5, 0.1667, 0.499], ["Si", 0.6667, 0.5, 0.499], ["Si", 0.8333, 0.8333, 0.499], ["Si", 0.6667, 1.0, 0.499], ["Si", 0.8333, 0.3333, 0.499], ["Si", 0.0, 0.6667, 0.499], ["Si", 0.0, 0.1667, 0.499], ["C", 0.1667, 0.6667, 0.485], ["C", 0.3333, 0.0, 0.485], ["C", 0.1667, 0.1667, 0.485], ["C", 0.3333, 0.5, 0.485], ["C", 0.5, 0.8333, 0.485], ["C", 0.5, 0.3333, 0.485], ["C", 0.6667, 0.6667, 0.485], ["C", 0.8333, 0.0, 0.485], ["C", 0.6667, 0.1667, 0.485], ["C", 0.8333, 0.5, 0.485], ["C", 0.0, 0.8333, 0.485], ["C", 0.0, 0.3333, 0.485], ["Si", 0.1667, 0.6667, 0.4428], ["Si", 0.3333, 0.0, 0.4428], ["Si", 0.1667, 0.1667, 0.4428], ["Si", 0.3333, 0.5, 0.4428], ["Si", 0.5, 0.8333, 0.4428], ["Si", 0.5, 0.3333, 0.4428], ["Si", 0.6667, 0.6667, 0.4428], ["Si", 0.8333, 0.0, 0.4428], ["Si", 0.6667, 0.1667, 0.4428], ["Si", 0.8333, 0.5, 0.4428], ["Si", 0.0, 0.8333, 0.4428], ["Si", 0.0, 0.3333, 0.4428], ["C", 1.0, 0.5, 0.4289], ["C", 0.1667, 0.8333, 0.4289], ["C", 0.0, 0.0, 0.4289], ["C", 0.1667, 0.3333, 0.4289], ["C", 0.3333, 0.6667, 0.4289], ["C", 0.3333, 0.1667, 0.4289], ["C", 0.5, 0.5, 0.4289], ["C", 0.6667, 0.8333, 0.4289], ["C", 0.5, 1.0, 0.4289], ["C", 0.6667, 0.3333, 0.4289], ["C", 0.8333, 0.6667, 0.4289], ["C", 0.8333, 0.1667, 0.4289], ["Si", 1.0, 0.5, 0.3867], ["Si", 0.1667, 0.8333, 0.3867], ["Si", 0.0, 0.0, 0.3867], ["Si", 0.1667, 0.3333, 0.3867], ["Si", 0.3333, 0.6667, 0.3867], ["Si", 0.3333, 0.1667, 0.3867], ["Si", 0.5, 0.5, 0.3867], ["Si", 0.6667, 0.8333, 0.3867], ["Si", 0.5, 1.0, 0.3867], ["Si", 0.6667, 0.3333, 0.3867], ["Si", 0.8333, 0.6667, 0.3867], ["Si", 0.8333, 0.1667, 0.3867], ["C", 0.1667, 0.6667, 0.3726], ["C", 0.3333, 0.0, 0.3726], ["C", 0.1667, 0.1667, 0.3726], ["C", 0.3333, 0.5, 0.3726], ["C", 0.5, 0.8333, 0.3726], ["C", 0.5, 0.3333, 0.3726], ["C", 0.6667, 0.6667, 0.3726], ["C", 0.8333, 0.0, 0.3726], ["C", 0.6667, 0.1667, 0.3726], ["C", 0.8333, 0.5, 0.3726], ["C", 0.0, 0.8333, 0.3726], ["C", 0.0, 0.3333, 0.3726], ["H", 0.1667, 0.6667, 0.3487], ["H", 0.3333, 0.0, 0.3487], ["H", 0.1667, 0.1667, 0.3487], ["H", 0.3333, 0.5, 0.3487], ["H", 0.5, 0.8333, 0.3487], ["H", 0.5, 0.3333, 0.3487], ["H", 0.6667, 0.6667, 0.3487], ["H", 0.8333, 0.0, 0.3487], ["H", 0.6667, 0.1667, 0.3487], ["H", 0.8333, 0.5, 0.3487], ["H", 0.0, 0.8333, 0.3487], ["H", 0.0, 0.3333, 0.3487], ["Si", 0.9981, 0.4971, 0.9999], ["Si", 0.1703, 0.8293, 0.0002], ["Si", 0.9952, 0.9986, 0.9989], ["Si", 0.1654, 0.329, 0.9995], ["Si", 0.3323, 0.6602, 0.999], ["Si", 0.3265, 0.1611, 0.9981], ["Si", 0.5047, 0.5009, 0.9983], ["Si", 0.6646, 0.8312, 0.9991], ["Si", 0.5013, 0.0037, 0.9988], ["Si", 0.6695, 0.3339, 0.9979], ["Si", 0.8393, 0.6709, 0.999], ["Si", 0.8328, 0.1629, 0.0001], ["C", 0.1662, 0.6614, 0.0139], ["C", 0.3336, 0.9991, 0.0138], ["C", 0.1633, 0.1627, 0.0138], ["C", 0.3349, 0.4965, 0.0134], ["C", 0.4968, 0.8322, 0.0128], ["C", 0.4987, 0.3295, 0.0118], ["C", 0.6686, 0.6661, 0.0135], ["C", 0.8302, 0.997, 0.0142], ["C", 0.6677, 0.1675, 0.0133], ["C", 0.8321, 0.4996, 0.0135], ["C", 0.0039, 0.8349, 0.0136], ["C", 0.9989, 0.3303, 0.0138], ["Si", 0.1669, 0.6658, 0.0559], ["Si", 0.3337, 0.0004, 0.0557], ["Si", 0.1663, 0.1659, 0.0557], ["Si", 0.3342, 0.4998, 0.0556], ["Si", 0.4994, 0.8335, 0.0554], ["Si", 0.5001, 0.3327, 0.055], ["Si", 0.6673, 0.6668, 0.0555], ["Si", 0.8331, 0.9997, 0.0559], ["Si", 0.667, 0.1673, 0.0556], ["Si", 0.8328, 0.5, 0.0556], ["Si", 0.0011, 0.8342, 0.0557], ["Si", 0.0001, 0.3329, 0.0559], ["C", 0.1667, 0.5, 0.0701], ["C", 0.3333, 0.8333, 0.0701], ["C", 0.1667, 1.0, 0.0701], ["C", 0.3333, 0.3333, 0.0701], ["C", 0.5, 0.6667, 0.0701], ["C", 0.5, 0.1667, 0.0701], ["C", 0.6667, 0.5, 0.0701], ["C", 0.8333, 0.8333, 0.0701], ["C", 0.6667, 1.0, 0.0701], ["C", 0.8333, 0.3333, 0.0701], ["C", 0.0, 0.6667, 0.0701], ["C", 0.0, 0.1667, 0.0701], ["Si", 0.1667, 0.5, 0.1123], ["Si", 0.3333, 0.8333, 0.1123], ["Si", 0.1667, 1.0, 0.1123], ["Si", 0.3333, 0.3333, 0.1123], ["Si", 0.5, 0.6667, 0.1123], ["Si", 0.5, 0.1667, 0.1123], ["Si", 0.6667, 0.5, 0.1123], ["Si", 0.8333, 0.8333, 0.1123], ["Si", 0.6667, 1.0, 0.1123], ["Si", 0.8333, 0.3333, 0.1123], ["Si", 0.0, 0.6667, 0.1123], ["Si", 0.0, 0.1667, 0.1123], ["C", 0.1667, 0.6667, 0.1264], ["C", 0.3333, 0.0, 0.1264], ["C", 0.1667, 0.1667, 0.1264], ["C", 0.3333, 0.5, 0.1264], ["C", 0.5, 0.8333, 0.1264], ["C", 0.5, 0.3333, 0.1264], ["C", 0.6667, 0.6667, 0.1264], ["C", 0.8333, 0.0, 0.1264], ["C", 0.6667, 0.1667, 0.1264], ["C", 0.8333, 0.5, 0.1264], ["C", 0.0, 0.8333, 0.1264], ["C", 0.0, 0.3333, 0.1264], ["Si", 0.1667, 0.6667, 0.1685], ["Si", 0.3333, 0.0, 0.1685], ["Si", 0.1667, 0.1667, 0.1685], ["Si", 0.3333, 0.5, 0.1685], ["Si", 0.5, 0.8333, 0.1685], ["Si", 0.5, 0.3333, 0.1685], ["Si", 0.6667, 0.6667, 0.1685], ["Si", 0.8333, 0.0, 0.1685], ["Si", 0.6667, 0.1667, 0.1685], ["Si", 0.8333, 0.5, 0.1685], ["Si", 0.0, 0.8333, 0.1685], ["Si", 0.0, 0.3333, 0.1685], ["C", 1.0, 0.5, 0.1824], ["C", 0.1667, 0.8333, 0.1824], ["C", 0.0, 0.0, 0.1824], ["C", 0.1667, 0.3333, 0.1824], ["C", 0.3333, 0.6667, 0.1824], ["C", 0.3333, 0.1667, 0.1824], ["C", 0.5, 0.5, 0.1824], ["C", 0.6667, 0.8333, 0.1824], ["C", 0.5, 1.0, 0.1824], ["C", 0.6667, 0.3333, 0.1824], ["C", 0.8333, 0.6667, 0.1824], ["C", 0.8333, 0.1667, 0.1824], ["Si", 1.0, 0.5, 0.2247], ["Si", 0.1667, 0.8333, 0.2247], ["Si", 0.0, 0.0, 0.2247], ["Si", 0.1667, 0.3333, 0.2247], ["Si", 0.3333, 0.6667, 0.2247], ["Si", 0.3333, 0.1667, 0.2247], ["Si", 0.5, 0.5, 0.2247], ["Si", 0.6667, 0.8333, 0.2247], ["Si", 0.5, 1.0, 0.2247], ["Si", 0.6667, 0.3333, 0.2247], ["Si", 0.8333, 0.6667, 0.2247], ["Si", 0.8333, 0.1667, 0.2247], ["C", 0.1667, 0.6667, 0.2388], ["C", 0.3333, 0.0, 0.2388], ["C", 0.1667, 0.1667, 0.2388], ["C", 0.3333, 0.5, 0.2388], ["C", 0.5, 0.8333, 0.2388], ["C", 0.5, 0.3333, 0.2388], ["C", 0.6667, 0.6667, 0.2388], ["C", 0.8333, 0.0, 0.2388], ["C", 0.6667, 0.1667, 0.2388], ["C", 0.8333, 0.5, 0.2388], ["C", 0.0, 0.8333, 0.2388], ["C", 0.0, 0.3333, 0.2388], ["H", 0.1667, 0.6667, 0.2626], ["H", 0.3333, 0.0, 0.2626], ["H", 0.1667, 0.1667, 0.2626], ["H", 0.3333, 0.5, 0.2626], ["H", 0.5, 0.8333, 0.2626], ["H", 0.5, 0.3333, 0.2626], ["H", 0.6667, 0.6667, 0.2626], ["H", 0.8333, 0.0, 0.2626], ["H", 0.6667, 0.1667, 0.2626], ["H", 0.8333, 0.5, 0.2626], ["H", 0.0, 0.8333, 0.2626], ["H", 0.0, 0.3333, 0.2626], ["O", 0.4788, 0.5689, 0.8436], ["O", 0.9798, 0.9938, 0.9626], ["Ho", 0.7737, 0.954, 0.9266], ["O", 0.0951, 0.8717, 0.8393], ["Ho", 0.732, 0.2954, 0.86], ["O", 0.8614, 0.6103, 0.8034], ["O", 0.7845, 0.4789, 0.7041], ["O", 0.3728, 0.2399, 0.778], ["O", 0.6708, 0.8161, 0.6491], ["O", 0.6777, 0.3354, 0.9601], ["O", 0.781, 0.1853, 0.8203], ["O", 0.5382, 0.1629, 0.8826], ["O", 0.1671, 0.6486, 0.8], ["O", 0.6241, 0.5558, 0.7664], ["O", 0.3113, 0.2426, 0.7187], ["Ho", 0.8027, 0.9825, 0.6809], ["Ho", 0.3373, 0.0797, 0.7438], ["O", 0.1647, 0.323, 0.9635], ["O", 0.5011, 0.3903, 0.909], ["Ho", 0.0026, 0.6498, 0.6792], ["O", 0.9952, 0.0761, 0.7105], ["Ho", 0.3698, 0.83, 0.9342], ["Ho", 0.1841, 0.1352, 0.6797], ["O", 0.5018, 0.0191, 0.9621], ["O", 0.5046, 0.1044, 0.7097], ["Sn", 0.9321, 0.8412, 0.8702], ["O", 0.2999, 0.9808, 0.9117], ["O", 0.343, 0.6939, 0.6487], ["O", 0.3432, 0.8752, 0.757], ["Ho", 0.1828, 0.1509, 0.8053], ["Sn", 0.6231, 0.0542, 0.7394], ["Sn", 0.0636, 0.7625, 0.7977], ["Ho", 0.3516, 0.8905, 0.6817], ["Ho", 0.3193, 0.4619, 0.9343], ["Ho", 0.9887, 0.9007, 0.7361], ["O", 0.1685, 0.8284, 0.6491], ["O", 0.2632, 0.6982, 0.8918], ["O", 0.3863, 0.6341, 0.7635], ["O", 0.9889, 0.491, 0.9638], ["O", 0.3138, 0.1872, 0.8471], ["O", 0.4845, 0.5605, 0.7096], ["O", 0.1797, 0.4251, 0.723], ["Sn", 0.4445, 0.3833, 0.8654], ["O", 0.6405, 0.8351, 0.7934], ["O", 0.0785, 0.4232, 0.9141], ["Ho", 0.1799, 0.6148, 0.7458], ["O", 0.8558, 0.6838, 0.9629], ["O", 0.004, 0.6955, 0.7499], ["O", 0.2041, 0.6722, 0.6994], ["Ho", 0.6655, 0.6208, 0.8137], ["O", 0.1583, 0.3268, 0.7828], ["Ho", 0.7142, 0.5605, 0.9284], ["Ho", 0.0458, 0.2384, 0.8799], ["O", 0.8022, 0.1768, 0.7117], ["O", 0.34, 0.1554, 0.6479], ["O", 0.8291, 0.1554, 0.963], ["Sn", 0.8823, 0.3253, 0.9363], ["O", 0.7902, 0.7722, 0.7109], ["O", 0.5179, 0.0225, 0.6491], ["O", 0.5884, 0.8901, 0.711], ["O", 0.3089, 0.1445, 0.9616], ["O", 0.9254, 0.0393, 0.7727], ["Ho", 0.8013, 0.5007, 0.7536], ["O", 0.1737, 0.9424, 0.707], ["O", 0.8159, 0.1581, 0.6495], ["O", 0.1353, 0.956, 0.7781], ["O", 0.5137, 0.505, 0.9617], ["O", 0.0095, 0.1643, 0.8333], ["O", 0.9898, 0.4348, 0.8553], ["Ho", 0.6031, 0.7322, 0.7408], ["O", 0.9957, 0.4969, 0.6489], ["O", 0.4802, 0.5019, 0.6485], ["O", 0.1832, 0.8226, 0.9639], ["Ho", 0.3335, 0.9977, 0.864], ["O", 0.8288, 0.441, 0.9056], ["Ho", 0.096, 0.921, 0.9355], ["Ho", 0.4833, 0.186, 0.9302], ["O", 0.2755, 0.3912, 0.8857], ["O", 0.0125, 0.0209, 0.8959], ["Ho", 0.4562, 0.7373, 0.8681], ["Ho", 0.0195, 0.3857, 0.8078], ["Sn", 0.8161, 0.0168, 0.8108], ["O", 0.0131, 0.7376, 0.8967], ["O", 0.8334, 0.1727, 0.9027], ["Ho", 0.3612, 0.4096, 0.7514], ["O", 0.5537, 0.8566, 0.9068], ["O", 0.946, 0.4071, 0.7637], ["O", 0.8471, 0.6717, 0.6487], ["O", 0.6388, 0.4333, 0.8463], ["Ho", 0.9936, 0.2387, 0.7405], ["Ho", 0.299, 0.5211, 0.6802], ["Ho", 0.6587, 0.5729, 0.6794], ["O", 0.6624, 0.3697, 0.6469], ["Ho", 0.4164, 0.8067, 0.7938], ["O", 0.8064, 0.8458, 0.8371], ["Ho", 0.6896, 0.2352, 0.6775], ["Sn", 0.049, 0.5689, 0.8904], ["O", 0.9897, 0.0056, 0.6495], ["O", 0.7658, 0.7534, 0.9006], ["O", 0.659, 0.8303, 0.9634], ["O", 0.1764, 0.3289, 0.6508], ["O", 0.3301, 0.647, 0.9622], ["O", 0.4254, 0.881, 0.8401]]}, "definitions": "The barrier for holes is the channel's valence edge less the insulator's, and that for electrons is the insulator's conduction edge less the channel's. By our own rule, the glass's valence edge passes over one filled level for every 20 anions, which in oxides usually puts it 0.2 to 0.7 eV under the highest, and with nitrogen can put it further. Its conduction edge passes over up to as many empty levels that are spread over fewer than ten atoms.", "notes_on_the_results": {"why_null": "Most of this design's stacks have no gap, so charge can cross their interfaces and pin the line-up. The mean barriers are left null, as are those of each stack with no gap."}, "run_times": ["r²SCAN and HSE06 on the channel's crystal in our DFT code (8 atoms): 8 s on 16 vCPUs (Intel Xeon).", "melt, quench and vibrations of the glass with PET-MAD, 6 runs (104 atoms): 1,401 to 1,928 s each on 4 vCPUs (AMD EPYC).", "r²SCAN relaxation of the glass in our DFT code, 6 runs (104 atoms): 164 to 677 s each on 16 vCPUs (AMD EPYC, Intel Xeon).", "levels of the glass in our DFT code, once with HSE06 and twice with dielectric-dependent PBE0, 6 runs (104 atoms): 376 to 603 s each on 16 vCPUs (Intel Xeon).", "melt and quench of the insulator on the channel with PET-MAD, 10 runs (271 atoms): 917 to 2,056 s each on 16 vCPUs (AMD EPYC).", "r²SCAN relaxation of the stack in our DFT code, 10 runs (367 atoms): 261 to 709 s each on 16 vCPUs (AMD EPYC, Intel Xeon)."]}